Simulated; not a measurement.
{"formula": "Sc4SbAsSe2", "space_group": "P2/m", "property": "orbital make-up of the electronic states", "method": {"name": "r²SCAN, with Löwdin's projections of the states", "program": "our DFT code", "known_error": "In our tests on 61 crystals, our DFT code and VASP agreed within 0.05 eV on a centre and 1 point on a share nine times in ten, but another choice of orbitals often changes a share by 10 to 60% of itself, and typically moves a centre by 0.1 eV, or by 0.3 for an early metal's d and 0.7 for a metal's p."}, "notes": ["Our DFT code projects the states on free atoms' orbitals, made orthogonal by Löwdin's method, and our own script averages over energy, so counts and shares are approximate.", "A shell's centre is the mean energy of the middle 80% of its filled states, over all its element's atoms, and its marks are the means around their 10% and 90% points. Its count includes its share of the bonds, so a formally empty shell has one too.", "Energies are from the Fermi level, and states are counted down to −17 eV. A shell may have gaps between its marks, so its centre is a mean and needn't be a level. Weight in a distant band can pull a mark far out, and the centre too.", "Densities of states are of both spins, and are converged to about 5%, except beside narrow peaks and in dips. Those at the Fermi level are averaged over about 0.1 eV, so beside a steep edge they take in its tail.", "The rest of the states lies in shells that aren't named, such as most elements' outer s, or in no orbital, as between the atoms. Most metals' empty p shells aren't projected on, so their neighbours' counts and shares take in part of that weight.", "The d shell of Sc is wide enough to take in part of the neighbours' states, so its weight in the filled states and at the Fermi level can be too high.", "These states are calculated without spin–orbit coupling, which would split Sb 5p and Se 4p."], "structure": {"cell": {"a": 6.826, "b": 3.935, "c": 6.857, "beta": 109.33}, "sites": [["Sc", "2m", 0.2433, 0, 0.7349], ["Sc", "2n", 0.2529, 0.5, 0.2656], ["Sb", "1a", 0, 0, 0], ["As", "1f", 0, 0.5, 0.5], ["Se", "1e", 0.5, 0.5, 0], ["Se", "1g", 0.5, 0, 0.5]], "relaxed_in": "r²SCAN", "starting_structure": "a calculated one from the Alexandria database"}, "values": {"filled_shells": {"Sc 3d": {"electrons_per_atom": 1.9, "centre_eV": -3.09, "lower_mark_eV": null, "upper_mark_eV": -0.3}, "Sb 5s": {"electrons_per_atom": 1.6, "centre_eV": -10.12, "lower_mark_eV": -10.5, "upper_mark_eV": -8.7}, "Sb 5p": {"electrons_per_atom": 4.0, "centre_eV": -3.11, "lower_mark_eV": -5.2, "upper_mark_eV": -1.9}, "As 4s": {"electrons_per_atom": 1.6, "centre_eV": -11.64, "lower_mark_eV": -11.9, "upper_mark_eV": -10.6}, "As 4p": {"electrons_per_atom": 4.1, "centre_eV": -3.45, "lower_mark_eV": -5.2, "upper_mark_eV": -2.3}, "Se 4p": {"electrons_per_atom": 4.8, "centre_eV": -4.93, "lower_mark_eV": -6.1, "upper_mark_eV": -3.4}}, "states_at_the_fermi_level_per_eV_per_atom": 0.46, "mean_states_per_eV_per_atom_in_ranges_from_the_fermi_level": {"−1.5 to 0 eV": 0.18, "−0.3 to 0 eV": 0.39, "0 to 0.3 eV": 0.49, "0 to 1.5 eV": 1.04}, "shares_at_the_fermi_level_percent": {"Sc 3d": 86, "Se 4p": 3, "Sb 5p": 3, "As 4p": 2, "the rest": 6}, "states_at_the_fermi_level_per_eV_per_atom_of_its_element": {"Sc 3d": 0.8, "Sb 5s": 0.003, "Sb 5p": 0.1, "As 4s": 0.004, "As 4p": 0.06, "Se 4p": 0.065}}, "ground_state": {"method": "r²SCAN", "program": "our DFT code", "energy_above_hull_meV_per_atom": 40, "magnetic_order": "none"}, "notes_on_the_results": {"notes": ["Part of Sc 3d lies far down, among the s bands, which pull its lower mark down to −7.9 eV, so that isn't given as a value.", "Within 1.5 eV of the Fermi level the density of states, per eV and atom and averaged over about 0.1 eV, is highest (2.28) at the upper end of that range. Within 1.5 eV of the Fermi level it is lowest (0.058) at −1.15 eV."]}, "run_times": {"this_property": ["Our DFT code, r²SCAN single point with density of states (8 atoms, 324 k-points, 1,700-point k-mesh for the density of states): 34 s on 16 vCPUs (Intel Xeon)."]}}